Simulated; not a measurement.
{"step": "HCOOH* → COOH* + H*", "face": "Cu(111)", "about": "Part of a network of reactions for the thermal atomic layer deposition of Cu on itself. The slab was cut from the crystal at rev-vdW-DF2's lattice (a = 3.608 Å), and is 6.2 Å thick, with its lowest 50% of atoms held. In rev-vdW-DF2's tests of this slab with Cl, CO and an adatom, a finer k-mesh than the energies' moved an energy of adsorption by up to 0.02 eV (1.4%), a wider cell (where the site was the same) by 0.03 eV (2.2%), and more held layers by 0.04 eV (3.0%), where the percentages are of those energies' mean size.", "method": "Plane-wave PAW DFT in our DFT code. rev-vdW-DF2 made the structures and vibrations, from starts that learned potentials proposed, and r²SCAN+rVV10, optB88-vdW and RPBE are single points on those structures. optB88-vdW is close kin to rev-vdW-DF2, so their agreement shows little, and RPBE has no dispersion, so it binds large fragments too weakly. A star marks what is adsorbed. Each fragment is alone in its cell on a clean face, where a film that grows is crowded and rough. Energies are electronic, with no zero-point energy unless they say so. The slab is Cu64, with its lowest 32 atoms held, in a cell of 0.90 nm² by 25 Å, with a dipole correction. Its k-mesh is 2×2 shifted for structures and 4×4 shifted for energies, which are extrapolated from a Gaussian smearing of 0.2 eV. Each energy had a search for lower electronic states. rev-vdW-DF2's also tested for a magnet, and the other methods have spin only where it found one. Wavenumbers are with the slab held still, so by the reduced mass the stretch of a bond to one of its atoms is too low, by up to about half where that atom is much the lighter. Reactants and products are each at their lowest found, and apart, from runs that aren't among those timed here. Free molecules and solids were relaxed in rev-vdW-DF2 too, in cells and meshes of their own, and each method has one cutoff for them and the slab. Atoms count as bonded within 1.22 times the sum of their covalent radii plus 0.1 Å, and hollows of different stacking aren't told apart.", "search": "The learned potential PET-MAD began 18 scans and 40 guesses with the bonds half made, and refined the lowest, which it also tried at 24 other places. Another learned potential climbed from 32 copies of the lowest tops. DFT tried 2 of the lowest paths, and a lower one may exist. Moves between sites and conformers are taken to be faster than the step. One calculator jumped between all these structures, which is the likely cause of any warning on its trajectory's energy.", "known_errors": ["Against 15 barriers of small molecules on Ru, Rh, Ir and NiAl, derived from measurements (three are those of functionals that match molecular beams, one of them RPBE), the mean absolute error was 0.41 eV (46% of the mean size) in rev-vdW-DF2, 0.50 (55%) in r²SCAN+rVV10, 0.35 (39%) in optB88-vdW and 0.16 (18%) in RPBE. On average rev-vdW-DF2 put the 7 from the gas 0.56 eV (77%) too low, the 5 splittings on the surface 0.29 eV (31%) too low and the 3 recombinations 0.28 eV (22%) too high. In rev-vdW-DF2, 29 differences between them of over 0.2 eV (0.87 on average) were 58% off, and 86% had the right sign. So rev-vdW-DF2 missed our pass mark (0.2 eV and 25%, with differences under 50% off and 85% right in sign). RPBE met it. Trends between faces are barely tested. No measured case had a halogen, a precursor or a large ligand, or was on Mo or a silicide.", "A random 162 steps were searched again on PET-MAD alone, about three times as hard and from another seed. In rev-vdW-DF2 its top was over 0.1 eV lower (about 14% of a typical barrier) in 24, and that much higher in 11. Only 10 of the lower ones were converged saddles that lead to the products, and those were at most 0.5 eV lower.", "As a test of the program alone, VASP made r²SCAN+rVV10 single points on the same structures for 1099 steps of smaller fragments without spin. Its barriers differed from our DFT code's by a mean 0.004 eV (0.6% of their mean size), and by at most 0.03."], "outcome": "The top is a saddle that was converged on DFT's forces, with a negative curvature along its mode. DFT relaxations from its two sides gave the structures before and after it. Those could stop at 0.05 eV/Å, so either may be a shelf and no true minimum.", "top_above_the_reactants_eV": {"rev-vdW-DF2": 1.16, "r²SCAN+rVV10": 1.05, "optB88-vdW": 1.25, "RPBE": 1.36, "range": "0.31 eV, 26% of their mean size (0.20 eV without RPBE)"}, "top_above_the_free_molecule_eV": {"rev-vdW-DF2": 0.73, "r²SCAN+rVV10": 0.43, "optB88-vdW": 0.78, "RPBE": 1.47, "range": "1.04 eV, 122% of their mean size (0.35 eV without RPBE)", "signs": "agree"}, "reaction_energy_eV": {"rev-vdW-DF2": 0.39, "r²SCAN+rVV10": 0.19, "optB88-vdW": 0.45, "RPBE": 0.58, "range": "0.39 eV, 97% of their mean size (0.26 eV without RPBE)", "signs": "agree"}, "rates": {"about": "By transition-state theory, at kT/h over the highest in free energy of the top and the two sides, with no tunnelling, diffusion or count of equivalent paths. Where two fragments meet, a constant is per site, and is to be multiplied by both coverages. The adsorbate's atoms vibrate harmonically on a rigid slab, with imaginary modes and those under 50 cm⁻¹ raised to that, which understates the entropy of what is loosely bound.", "°C": [200, 300, 400], "forward": {"rev-vdW-DF2_zero_point_change_to_the_top_eV": -0.16, "rev-vdW-DF2_prefactor_over_the_top_at_300_°C_per_s": "1.7e+12", "log10_rate_constant_per_s": {"rev-vdW-DF2": [1.6, 3.5, 4.8], "r²SCAN+rVV10": [2.7, 4.4, 5.6], "optB88-vdW": [0.7, 2.7, 4.2], "RPBE": [-0.6, 1.7, 3.3], "range": [3.3, 2.7, 2.3], "range_without_RPBE": [2.0, 1.7, 1.4]}}, "backward": {"rev-vdW-DF2_zero_point_change_to_the_top_eV": -0.04, "rev-vdW-DF2_prefactor_over_the_top_at_300_°C_per_s": "1.2e+13", "log10_rate_constant_per_s": {"rev-vdW-DF2": [5.3, 6.7, 7.7], "r²SCAN+rVV10": [4.3, 5.9, 7.0], "optB88-vdW": [4.9, 6.4, 7.4], "RPBE": [5.1, 6.5, 7.6], "range": [1.0, 0.8, 0.7], "range_without_RPBE": [1.0, 0.8, 0.7]}}, "from_the_gas": {"about": "Of an ideal gas that is trapped at every collision, and then either leaves or takes this step, on 15 sites a nm².", "collisions_per_site_and_s_at_10_Pa": [12000.0, 11000.0, 10000.0], "log10_chance_per_collision": {"rev-vdW-DF2": [-10.3, -9.0, -8.1], "r²SCAN+rVV10": [-7.1, -6.4, -5.8], "optB88-vdW": [-10.7, -9.4, -8.4], "RPBE": [-18.2, -15.5, -13.6], "range": [11.1, 9.1, 7.8], "range_without_RPBE": [3.6, 3.0, 2.6]}}}, "in_rev-vdW-DF2": {"apart": {"HCOOH*": "O to 1 Cu", "H*": "H to 3 Cu", "COOH*": "O to 1 Cu; C to 1 Cu"}, "along_the_path": {"before": {"eV_against_the_top_on_the_structures_mesh": -0.83, "parting_C2–H3_Å": 1.11, "bonded": "no bond to the slab"}, "top": {"eV_against_the_top_on_the_structures_mesh": 0.0, "parting_C2–H3_Å": 1.5, "bonded": "O to 1 Cu; C to 1 Cu; H to 1 Cu"}, "after": {"eV_against_the_top_on_the_structures_mesh": -0.72, "parting_C2–H3_Å": 3.52, "bonded": "O to 1 Cu; C to 1 Cu; H to 3 Cu"}}, "at_the_top": {"bonds_to_the_slab_Å": {"O1–Cu(s)": [2.19], "C2–Cu(s)": [2.05], "H3–Cu(s)": [1.67]}, "own_bonds_Å": {"O1–C2": 1.23, "C2–O4": 1.34, "O4–H5": 0.98}, "bader_charge_e": -0.33, "bader_charges_e": {"O1": -1.11, "C2": 1.34, "H3": -0.07, "O4": -1.06, "H5": 0.57}, "work_function_eV": {"clean": 5.02, "with_it": 5.03}, "d_band_centre_of_the_bonded_atoms_when_clean_eV": -2.44, "largest_move_of_a_slab_atom_Å": 0.1, "wavenumbers_cm-1": "932i 61 81 103 204 219 479 559 653 739 1072 1212 1257 1566 3547", "structure_Å": "O1 0.00 0.00 2.14; C2 0.58 -1.08 1.99; H3 -0.16 -2.10 1.18; O4 1.22 -1.65 3.02; H5 1.64 -2.47 2.71; Cu(s) -0.39 0.63 0.08; Cu(s) 0.97 -1.63 0.06"}}, "notes": ["In RPBE the reactant lies above the free molecule at this structure, so that method's rates here mean little.", "No barrier was sought between the gas and its adsorbed state."], "run_times": ["a search for a fragment's poses with the learned potential PET-MAD (69 atoms): 529 s on 16 vCPUs (AMD EPYC).", "a search for a step's saddles with the learned potential PET-MAD (69 atoms): 785 s on 16 vCPUs (Intel Xeon).", "rev-vdW-DF2 search for a saddle and its ends in our DFT code, with the learned potential PET-MAD choosing the steps (69 atoms): 2,811 s on 16 vCPUs (Intel Xeon).", "rev-vdW-DF2 relaxation of a slab in our DFT code (64 atoms): 33 s on 16 vCPUs (AMD EPYC).", "rev-vdW-DF2 single point on a slab in our DFT code, with a search for lower electronic states, 3 runs (64 to 69 atoms): 22 to 346 s each on 16 vCPUs (AMD EPYC).", "r²SCAN+rVV10 single point on a slab in our DFT code, with a search for lower electronic states, 2 runs (64 to 69 atoms): 210 to 444 s each on 16 vCPUs (AMD EPYC, Intel Xeon).", "optB88-vdW single point on a slab in our DFT code, with a search for lower electronic states, 2 runs (64 to 69 atoms): 73 to 113 s each on 16 vCPUs (Intel Xeon).", "RPBE single point on a slab in our DFT code, with a search for lower electronic states, 2 runs (64 to 69 atoms): 50 to 87 s each on 16 vCPUs (AMD EPYC).", "searches for saddles and their ends with a learned potential, and not DFT (69 atoms): 17 s on one shared H100.", "rev-vdW-DF2 force constants of an adsorbate by finite differences in our DFT code (69 atoms): 1,100 s on 16 vCPUs (Intel Xeon)."]}